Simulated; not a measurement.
{"formula": "LiCdScF6", "space_group": "P-31c", "property": "spin–orbit splittings at the band edges", "method": {"name": "r²SCAN with spin–orbit coupling", "program": "dft", "known_error": "In our tests on 11 semiconductors with no atom heavier than tellurium, r²SCAN's split-off energies were typically 5% under the measured ones (in Carrier and Wei, arXiv:cond-mat/0403409), while its gaps are usually too narrow, and its spin splittings have had only one test against measurement (Sakano et al., arXiv:1205.3005)."}, "notes": ["The bands, and so the gap, were made self-consistent with spin–orbit coupling, with no atom moved.", "The crystal has an inversion, which with time reversal keeps every level twofold, so no band's spins are split.", "The remaining notes are on the crystal's structure and ground state.", "The gap of a halide in r²SCAN is typically 25 to 35% too narrow, by our tests."], "structure": {"cell": {"a": 5.216, "c": 9.595}, "sites": [["Li", "2c", "1/3", "2/3", 0.25], ["Cd", "2b", 0, 0, 0], ["Sc", "2d", "2/3", "1/3", 0.25], ["F", "12i", 0.0005, 0.3502, 0.6362]], "relaxed_in": "r²SCAN", "starting_structure": "a calculated one from the Alexandria database"}, "values": {"r²SCAN_gap_without_the_coupling_eV": 6.28, "r²SCAN_gap_with_the_coupling_eV": 6.27, "valence_top_at": "M", "conduction_bottom_at": "Γ", "valence_spin_splitting_meV": 0, "valence_spin_splitting_coefficient_α_eV_Å": 0, "conduction_spin_splitting_meV": 0, "conduction_spin_splitting_coefficient_α_eV_Å": 0}, "ground_state": {"method": "r²SCAN", "program": "dft", "energy_above_hull_meV_per_atom": 21, "magnetic_order": "none"}, "notes_on_the_results": {"notes": ["Without the coupling, neither edge is a threefold level that lies clear of the other bands, so no split-off energy is given."]}, "run_times": {"this_property": ["r²SCAN+SOC single point with band energies (18 atoms, 48 k-points, with a search for the band edges over many further k-points): 27 s on 16 vCPUs (Intel Xeon)."]}}